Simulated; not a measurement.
{"formula": "BaCaCdP2", "space_group": "Cmc2_1", "property": "refractive index and optical absorption", "method": {"name": "r²SCAN+rVV10 by independent particles, moved to HSE06's gap, without excitons, local fields, phonons or spin–orbit coupling", "program": "dft", "known_error": "In our tests on 54 crystals with direct gaps over 1.2 eV, it missed the refractive index measured below the gap by 3% on average, while Abbe numbers were about a quarter too high, and absorption near the edge was often only half the measured."}, "notes": ["The onsets share the error of HSE06's gap. In our tests on 150 semiconductors to which it gave 1 to 4 eV, HSE06 missed the measured gap by 0.3 eV on average, and was up to about 1 eV too narrow in ionic ones.", "Coordinates of k are in the reciprocal axes of the conventional cell.", "The remaining notes are on the crystal's structure and ground state.", "The gap in r²SCAN+rVV10 is typically 20 to 30% too narrow, by our tests."], "caution": "Some of these results are doubtful; see the notes after them.", "structure": {"cell": {"a": 4.326, "b": 17.38, "c": 6.975}, "sites": [["Ba", "4a", 0, 0.1985, 0], ["Ca", "4a", 0, 0.0276, 0.308], ["Cd", "4a", 0, 0.4055, 0.1407], ["P", "4a", 0, 0.1661, 0.5337], ["P", "4a", 0, 0.4455, 0.5176]], "relaxed_in": "r²SCAN+rVV10", "starting_structure": "a calculated one from the Open Quantum Materials Database"}, "values": {"refractive_index_at_long_wavelengths": 2.92, "electronic_permittivity": 8.55, "refractive_index_at_589_nm": 3.51, "refractive_index_at_589_nm_by_polarisation": {"along a": 3.48, "along b": 3.72, "along c": 3.32}, "birefringence_at_long_wavelengths": 0.117, "birefringence_at_589_nm": 0.397, "abbe_number": null, "onset_of_direct_absorption_at_1_per_μm_eV": 1.78, "onset_above_band_gap_eV": 0.29, "onset_of_direct_absorption_at_10_per_μm_eV": 2.51, "direct_absorption_at_589_nm_per_μm": 2.4, "efficiency_of_an_ideal_solar_cell_0.5_μm_thick_by_direct_absorption_percent": 21.0}, "ground_state": {"method": "r²SCAN+rVV10", "program": "dft", "energy_above_hull_meV_per_atom": 0, "magnetic_order": "none"}, "notes_on_the_results": {"notes": ["Every transition is moved up by 0.36 eV, which makes the least direct gap 1.71 eV, as in HSE06. The band gap in HSE06 is 1.50 eV, and without phonons nothing is absorbed between the two.", "The transition across r²SCAN+rVV10's least direct gap, at the zone-boundary point k = (0, 1, 0), is weak: its Kane energy 2|p|²/m is 0.17 eV, as a mean over polarisations (0.00 along a, 0.00 along b and 0.50 along c). The first transition at that point whose mean Kane energy is 1 eV or more lies 1.00 eV higher.", "Some polarisation reaches 1 per μm at 1.72 eV, and at 2.15 eV all of them do, a spread of 0.43 eV. By axis, it is first reached at 2.15 eV along a, 1.97 eV along b and 1.72 eV along c.", "Up to 9 eV, the mean ε₂, smoothed by 0.1 eV, has peaks of 12 at 3.1 eV and 13 at 4.3 eV.", "Light of 589 nm lies above the direct gap, so the index there is the real part of a complex one, which we haven't tested and which can change fast with the wavelength. The mean index rises by 0.6234 from 656 to 486 nm, for an Abbe number of 4.0, which doesn't count, since the crystal absorbs at or near those wavelengths.", "Sunlight (AM1.5G) offers 29.1 mA/cm² above the band gap of 1.50 eV, of which a film 500 nm thick on a mirror, with no reflection at its front, absorbs 19.2 by direct transitions. With only the radiative loss of a perfect absorber with that gap, a film's efficiency would be 21.0%."]}, "run_times": {"this_property": ["HSE06 single point with band energies (10 atoms, 80 k-points, bands at 2 k-points): 21 s on 16 vCPUs (AMD EPYC).", "r²SCAN+rVV10 single point with independent-particle optics (10 atoms, 60 k-points, 30-point k-mesh for the optics, 118 bands, k·p interpolation between the k-points): 38 s on 4 vCPUs (AMD EPYC).", "r²SCAN+rVV10 single point with independent-particle optics (10 atoms, 60 k-points, 1 k-point for the optics, 36 empty bands): 52 s on 4 vCPUs (Intel Xeon).", "Together these used 12 vCPU-minutes."]}}